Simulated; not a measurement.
{"step": "CH2CCH2* + O* → CH2CCH* + OH*", "face": "Pt(111)", "about": "Part of a network of reactions for the thermal atomic layer deposition of Pt on itself. The slab was cut from the crystal at rev-vdW-DF2's lattice (a = 3.954 Å), and is 6.8 Å thick, with its lowest 50% of atoms held. In rev-vdW-DF2's tests of this slab with Cl, CO and an adatom, a finer k-mesh than the energies' moved an energy of adsorption by up to 0.02 eV (1.5%), a wider cell (where the site was the same) by 0.03 eV (1.7%), and more held layers by 0.04 eV (2.7%), where the percentages are of those energies' mean size.", "method": "Plane-wave PAW DFT in our DFT code. rev-vdW-DF2 made the structures and vibrations, from starts that learned potentials proposed, and r²SCAN+rVV10, optB88-vdW and RPBE are single points on those structures. optB88-vdW is close kin to rev-vdW-DF2, so their agreement shows little, and RPBE has no dispersion, so it binds large fragments too weakly. A star marks what is adsorbed. Each fragment is alone in its cell on a clean face, where a film that grows is crowded and rough. Energies are electronic, with no zero-point energy unless they say so. The slab is Pt76, with its lowest 38 atoms held, in a cell of 1.29 nm² by 22.5 Å, with a dipole correction. Its k-mesh is 2×2 shifted for structures and 3×3 shifted for energies, which are extrapolated from a Gaussian smearing of 0.2 eV. Each energy had a search for lower electronic states. rev-vdW-DF2's also tested for a magnet, and the other methods have spin only where it found one. Wavenumbers are with the slab held still, so by the reduced mass the stretch of a bond to one of its atoms is too low, by up to about half where that atom is much the lighter. Reactants and products are each at their lowest found, and apart, from runs that aren't among those timed here. Atoms count as bonded within 1.22 times the sum of their covalent radii plus 0.1 Å, and hollows of different stacking aren't told apart.", "search": "The learned potential PET-MAD began 18 scans and 40 guesses with the bonds half made, and refined the lowest, which it also tried at 24 other places. Another learned potential climbed from 32 copies of the lowest tops. DFT tried 2 of the lowest paths, and a lower one may exist. Moves between sites and conformers are taken to be faster than the step. One calculator jumped between all these structures, which is the likely cause of any warning on its trajectory's energy.", "known_errors": ["Against 15 barriers of small molecules on Ru, Rh, Ir and NiAl, derived from measurements (three are those of functionals that match molecular beams, one of them RPBE), the mean absolute error was 0.41 eV (46% of the mean size) in rev-vdW-DF2, 0.50 (55%) in r²SCAN+rVV10, 0.35 (39%) in optB88-vdW and 0.16 (18%) in RPBE. On average rev-vdW-DF2 put the 7 from the gas 0.56 eV (77%) too low, the 5 splittings on the surface 0.29 eV (31%) too low and the 3 recombinations 0.28 eV (22%) too high. In rev-vdW-DF2, 29 differences between them of over 0.2 eV (0.87 on average) were 58% off, and 86% had the right sign. So rev-vdW-DF2 missed our pass mark (0.2 eV and 25%, with differences under 50% off and 85% right in sign). RPBE met it. Trends between faces are barely tested. No measured case had a halogen, a precursor or a large ligand, or was on Mo or a silicide.", "A random 162 steps were searched again on PET-MAD alone, about three times as hard and from another seed. In rev-vdW-DF2 its top was over 0.1 eV lower (about 14% of a typical barrier) in 24, and that much higher in 11. Only 10 of the lower ones were converged saddles that lead to the products, and those were at most 0.5 eV lower.", "As a test of the program alone, VASP made r²SCAN+rVV10 single points on the same structures for 1099 steps of smaller fragments without spin. Its barriers differed from our DFT code's by a mean 0.004 eV (0.6% of their mean size), and by at most 0.03."], "outcome": "The top is a saddle that was converged on DFT's forces, with a negative curvature along its mode. DFT relaxations from its two sides gave the structures before and after it. Those could stop at 0.05 eV/Å, so either may be a shelf and no true minimum.", "top_above_the_reactants_eV": {"rev-vdW-DF2": 1.29, "r²SCAN+rVV10": 1.44, "optB88-vdW": 1.32, "RPBE": 1.29, "range": "0.15 eV, 11% of their mean size (0.15 eV without RPBE)"}, "reaction_energy_eV": {"rev-vdW-DF2": 0.04, "r²SCAN+rVV10": 0.07, "optB88-vdW": 0.09, "RPBE": 0.0, "range": "0.09 eV, of values near zero (0.05 eV without RPBE)", "signs": "too near zero to tell"}, "rates": {"about": "By transition-state theory, at kT/h over the highest in free energy of the top and the two sides, with no tunnelling, diffusion or count of equivalent paths. Where two fragments meet, a constant is per site, and is to be multiplied by both coverages. The adsorbate's atoms vibrate harmonically on a rigid slab, with imaginary modes and those under 50 cm⁻¹ raised to that, which understates the entropy of what is loosely bound.", "°C": [200, 300, 400], "forward": {"rev-vdW-DF2_zero_point_change_to_the_top_eV": -0.15, "rev-vdW-DF2_prefactor_over_the_top_at_300_°C_per_s": "5.8e+12", "log10_rate_constant_per_s": {"rev-vdW-DF2": [0.7, 2.8, 4.3], "r²SCAN+rVV10": [-0.9, 1.5, 3.2], "optB88-vdW": [0.2, 2.5, 4.0], "RPBE": [0.6, 2.7, 4.3], "range": [1.6, 1.3, 1.1], "range_without_RPBE": [1.6, 1.3, 1.1]}}, "backward": {"rev-vdW-DF2_zero_point_change_to_the_top_eV": -0.13, "rev-vdW-DF2_prefactor_over_the_top_at_300_°C_per_s": "5.1e+12", "log10_rate_constant_per_s": {"rev-vdW-DF2": [0.8, 2.9, 4.4], "r²SCAN+rVV10": [-0.4, 1.9, 3.5], "optB88-vdW": [0.9, 3.0, 4.4], "RPBE": [0.3, 2.5, 4.0], "range": [1.3, 1.1, 0.9], "range_without_RPBE": [1.3, 1.1, 0.9]}}}, "in_rev-vdW-DF2": {"apart": {"CH2CCH2*": "C to 1 Pt (×2); C to 2 Pt", "O*": "O to 3 Pt", "CH2CCH*": "C to 2 Pt (×2); C to 1 Pt", "OH*": "O to 2 Pt"}, "along_the_path": {"before": {"eV_against_the_top_on_the_structures_mesh": -0.8, "parting_C5–H6_Å": 1.09, "forming_H6–O8_Å": 2.56, "bonded": "C to 1 Pt (×2); C to 2 Pt; O to 3 Pt"}, "top": {"eV_against_the_top_on_the_structures_mesh": 0.0, "parting_C5–H6_Å": 1.4, "forming_H6–O8_Å": 1.2, "bonded": "C to 1 Pt (×2); C to 2 Pt; O to 2 Pt"}, "after": {"eV_against_the_top_on_the_structures_mesh": -0.41, "parting_C5–H6_Å": 2.58, "forming_H6–O8_Å": 0.98, "bonded": "C to 1 Pt; C to 2 Pt (×2); O to 2 Pt"}}, "at_the_top": {"bonds_to_the_slab_Å": {"C1–Pt(s)": [2.15], "C4–Pt(s)": [2.05, 2.38], "C5–Pt(s)": [2.05], "O8–Pt(s)": [2.05, 2.08]}, "own_bonds_Å": {"C1–H2": 1.1, "C1–H3": 1.09, "C1–C4": 1.45, "C4–C5": 1.41, "C5–H6": 1.4, "C5–H7": 1.1, "H6–O8": 1.2}, "bader_charge_e": -0.58, "bader_charges_e": {"C1": -0.05, "H2": 0.06, "H3": 0.06, "C4": -0.13, "C5": -0.22, "H6": 0.43, "H7": 0.06, "O8": -0.79}, "work_function_eV": {"clean": 5.95, "with_it": 5.51}, "d_band_centre_of_the_bonded_atoms_when_clean_eV": -2.18, "largest_move_of_a_slab_atom_Å": 0.19, "wavenumbers_cm-1": "1265i 147 223 277 317 371 420 446 462 526 609 741 795 956 964 1001 1095 1152 1263 1343 1415 2979 2984 3062", "structure_Å": "C1 0.00 0.00 2.17; H2 0.39 0.76 2.87; H3 0.37 -1.01 2.36; C4 -1.35 0.18 1.69; C5 -2.10 1.35 1.92; H6 -3.49 1.36 1.87; H7 -1.74 2.06 2.68; O8 -4.64 1.38 1.53; Pt(s) 0.41 0.59 0.15; Pt(s) -1.98 -1.04 0.17; Pt(s) -2.13 1.87 -0.06; Pt(s) -4.64 0.00 0.01; Pt(s) -4.90 2.86 0.10"}}, "run_times": ["a search for a fragment's poses with the learned potential PET-MAD (83 atoms): 475 s on 16 vCPUs (AMD EPYC).", "a search for a step's saddles with the learned potential PET-MAD (84 atoms): 2,387 s on 16 vCPUs (Intel Xeon).", "rev-vdW-DF2 search for a saddle and its ends in our DFT code, with the learned potential PET-MAD choosing the steps (84 atoms): 897 s on 16 vCPUs (AMD EPYC).", "rev-vdW-DF2 relaxation of a slab in our DFT code (76 atoms): 85 s on 16 vCPUs (Intel Xeon).", "rev-vdW-DF2 single point on a slab in our DFT code, with a search for lower electronic states, 3 runs (76 to 84 atoms): 46 to 521 s each on 16 vCPUs (AMD EPYC, Intel Xeon).", "r²SCAN+rVV10 single point on a slab in our DFT code, with a search for lower electronic states, 2 runs (76 to 84 atoms): 208 to 255 s each on 16 vCPUs (AMD EPYC).", "optB88-vdW single point on a slab in our DFT code, with a search for lower electronic states, 2 runs (76 to 84 atoms): 71 to 81 s each on 16 vCPUs (AMD EPYC).", "RPBE single point on a slab in our DFT code, with a search for lower electronic states, 2 runs (76 to 84 atoms): 55 to 78 s each on 16 vCPUs (AMD EPYC).", "searches for saddles and their ends with a learned potential, and not DFT (84 atoms): 17 s on one shared H100.", "rev-vdW-DF2 force constants of an adsorbate by finite differences in our DFT code, 2 runs (84 atoms): 639 to 874 s each on 16 vCPUs (Intel Xeon)."]}